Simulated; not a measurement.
{"formula": "Hf4Fe2Sn5", "space_group": "P2/m", "property": "altermagnetism and spin splitting", "method": {"name": "r²SCAN", "program": "dft", "known_error": "Its classing of a given order agreed with a second analysis for all 137 antiferromagnets in our tests, so it is as sure as the calculated order and structure."}, "notes": ["In the calculated order, spins are opposed in all of the Fe–Fe pairs at 2.76 Å and in none at 3.28 Å. The real crystal's pattern can be another.", "The values leave out spin–orbit coupling.", "The remaining notes are on the crystal's structure and ground state.", "r²SCAN puts the magnetic metals Cr, Fe and Co too low in energy beside many of their compounds, so one that has been made can seem unstable, most of all where that element is among its competing phases.", "r²SCAN can give a metal moments that are too large, or that the real one lacks, and can choose the wrong order."], "caution": "The crystal's structure or ground state is in some doubt; see the notes after the results.", "values": {"is_altermagnet": false, "largest_spin_moment_within_a_sphere_μB": 1.58}, "structure": {"cell": {"a": 7.421, "b": 3.284, "c": 9.171, "beta": 92.77}, "sites": [["Hf", "2m", 0.3028, 0, 0.1504], ["Hf", "2m", 0.2983, 0, 0.5641], ["Fe", "2n", 0.4187, 0.5, 0.3617], ["Sn", "1b", 0, 0.5, 0], ["Sn", "2n", 0.0465, 0.5, 0.3368], ["Sn", "2n", 0.3569, 0.5, 0.8563]], "relaxed_in": "r²SCAN", "starting_structure": "a calculated one from the Alexandria database"}, "ground_state": {"method": "r²SCAN", "program": "dft", "energy_above_hull_meV_per_atom": 103, "magnetic_order": "antiferromagnetic"}, "notes_on_the_results": {"notes": ["It isn't an altermagnet, since an inversion takes one spin's atoms to the other's, which makes the two spins' bands the same at every k-point. None of the orders that were searched is one.", "The remaining notes are on the crystal's structure and ground state.", "Against the structure on which the magnetic orders were first compared, the lowest one's relaxation strains the crystal by up to 1.0% and shifts atoms by up to 0.05 Å."]}}